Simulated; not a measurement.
{"formula": "CuIn2Te4", "space_group": "C2/m", "property": "electric field gradients and quadrupole couplings", "method": {"name": "r²SCAN+rVV10", "program": "dft", "known_error": "In our tests on 74 crystals, 83 quadrupole couplings of various elements lay typically 10% from the measured ones, and within 25% four times in five, though small ones can be far off."}, "notes": ["Spin–orbit coupling is left out, which can move the gradients at and beside In and Te. In our tests it moved some heavy elements' by next to nothing, and Bi's in Bi₂Se₃ by over half."], "caution": "Some of these results are doubtful; see the notes after them.", "structure": {"cell": {"a": 13.455, "b": 4.137, "c": 7.637, "beta": 102.58}, "sites": [["Cu", "2a", 0, 0, 0], ["In", "4i", 0.3129, 0, 0.3449], ["Te", "4i", 0.1095, 0, 0.4051], ["Te", "4i", 0.377, 0, 0.0228]], "relaxed_in": "r²SCAN+rVV10", "starting_structure": "a calculated one from the Alexandria database"}, "values": {"sites": null}, "ground_state": {"method": "r²SCAN+rVV10", "program": "dft", "energy_above_hull_meV_per_atom": 87, "magnetic_order": "none"}, "notes_on_the_results": {"notes": ["The gradients are for atoms at rest. Vzz is the tensor's principal value of largest size, in 10²¹ V/m², and η its asymmetry. C_Q is the size of eQVzz/h, for ⁶³Cu, which has spin 3/2 and Q = −220 mb (Stone, IAEA, INDC(NDS)-0833, 2021). A site's number counts its element's sites in the structure's order. None is given as a value, since a gradient at Cu didn't settle.", "The gradient at Cu didn't settle, since its Vzz of about +0.36 changes by 0.11 on a coarser mesh of k-points.", "Vzz at other sites: In −8.06, Te1 +11.4, Te2 +30.0.", "At another element's site that isn't called unsure, a coarser mesh of k-points may change the gradient by up to a quarter, or by 0.04 × 10²¹ V/m² where it is small."]}, "run_times": {"this_property": ["r²SCAN+rVV10 single point with electric field gradients, 2 runs (7 atoms): 23 s (972 k-points) and 30 s (2,000 k-points) on 16 vCPUs."]}}